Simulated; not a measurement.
{"formula": "La2Zn2Ge", "space_group": "C2/m", "property": "orbital make-up of the electronic states", "method": {"name": "r²SCAN, with Löwdin's projections of the states", "program": "our DFT code", "known_error": "In our tests on 61 crystals, our DFT code and VASP agreed within 0.05 eV on a centre and 1 point on a share nine times in ten, but another choice of orbitals often changes a share by 10 to 60% of itself, and typically moves a centre by 0.1 eV, or by 0.3 for an early metal's d and 0.7 for a metal's p."}, "notes": ["Our DFT code projects the states on free atoms' orbitals, made orthogonal by Löwdin's method, and our own script averages over energy, so counts and shares are approximate.", "A shell's centre is the mean energy of the middle 80% of its filled states, over all its element's atoms, and its marks are the means around their 10% and 90% points. Its count includes its share of the bonds, so a formally empty shell has one too.", "In our tests against measurement (in arXiv:1505.05245 and arXiv:2007.11150), r²SCAN put the d states of Zn and Cd 1.6 to 3.2 eV too high.", "Energies are from the Fermi level, and states are counted down to −12 eV, or −17 for La 5d, Zn 3d, Ge 4s and Ge 4p. A shell may have gaps between its marks, so its centre is a mean and needn't be a level. Weight in a distant band can pull a mark far out, and the centre too.", "Densities of states are of both spins, and are converged to about 5%, except beside narrow peaks and in dips. Those at the Fermi level are averaged over about 0.1 eV, so beside a steep edge they take in its tail.", "The rest of the states lies in shells that aren't named, such as most elements' outer s, or in no orbital, as between the atoms. Most metals' empty p shells aren't projected on, so their neighbours' counts and shares take in part of that weight.", "The d shell of La is wide enough to take in part of the neighbours' states, so its weight in the filled states and at the Fermi level can be too high.", "The f shell of La is empty in the free atom, so its count is mixed in from other states, and its weight in the filled states and at the Fermi level depends much on the projection."], "caution": "The crystal's structure or ground state is in some doubt; see the notes after the results.", "structure": {"cell": {"a": 11.536, "b": 4.216, "c": 11.445, "beta": 114.75}, "sites": [["La", "4i", 0.097, 0, 0.3975], ["La", "4i", 0.2992, 0, 0.8616], ["Zn", "4i", 0.0317, 0, 0.9104], ["Zn", "4i", 0.3684, 0, 0.3761], ["Ge", "4i", 0.4264, 0, 0.1815]], "relaxed_in": "r²SCAN", "starting_structure": "a calculated one from the Alexandria database"}, "values": {"filled_shells": {"La 5d": {"electrons_per_atom": 2.4, "centre_eV": -1.61, "lower_mark_eV": -5.7, "upper_mark_eV": -0.2}, "La 4f": {"electrons_per_atom": 0.1, "centre_eV": -1.31, "lower_mark_eV": -4.8, "upper_mark_eV": -0.2}, "Zn 3d": {"electrons_per_atom": 9.9, "centre_eV": -7.25, "lower_mark_eV": -7.7, "upper_mark_eV": -7.0}, "Ge 4s": {"electrons_per_atom": 1.5, "centre_eV": -8.46, "lower_mark_eV": -9.4, "upper_mark_eV": -4.1}, "Ge 4p": {"electrons_per_atom": 3.5, "centre_eV": -2.21, "lower_mark_eV": -5.1, "upper_mark_eV": -0.8}}, "states_at_the_fermi_level_per_eV_per_atom": 0.65, "mean_states_per_eV_per_atom_in_ranges_from_the_fermi_level": {"−1.5 to 0 eV": 0.69, "−0.3 to 0 eV": 0.67, "0 to 0.3 eV": 0.69, "0 to 1.5 eV": 0.64}, "shares_at_the_fermi_level_percent": {"La 5d": 71, "La 4f": 5, "Ge 4p": 5, "Zn 3d": 1, "the rest": 18}, "states_at_the_fermi_level_per_eV_per_atom_of_its_element": {"La 5d": 1.16, "La 4f": 0.079, "Zn 3d": 0.012, "Ge 4s": 0.015, "Ge 4p": 0.15}}, "ground_state": {"method": "r²SCAN", "program": "our DFT code", "energy_above_hull_meV_per_atom": 74, "magnetic_order": "ferromagnetic", "kind_of_order_is_decided_in_this_method": false}, "notes_on_the_results": {"notes": ["Within 1.5 eV of the Fermi level the density of states, per eV and atom and averaged over about 0.1 eV, is highest (0.93) at the upper end of that range. Within 1.5 eV of the Fermi level it is lowest (0.48) at +1.20 eV.", "The remaining notes are on the crystal's structure and ground state.", "The magnetic order is undecided, since the lowest states are too close to rank with confidence. DFT often gives a metal weak moments that the real one lacks, so this one's may not be real."]}, "run_times": {"this_property": ["Our DFT code, r²SCAN single point with density of states (10 atoms, 9×9×9 k-mesh, 17×17×17 k-mesh for the density of states, spin-polarised): 6.5 min on 16 vCPUs (AMD EPYC)."]}}